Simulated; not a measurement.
{"material": "amorphous Sn₅₈Ga₃₀W₁₂ oxide", "nominal_atomic_percent": {"Ga": 10.1, "O": 66.33, "Sn": 19.53, "W": 4.04}, "how_its_cells_were_made": "The learned potential PET-MAD-S 1.6 cooled 6 melts of about 99 atoms (starting temperature 3300 to 3700 K) at 74 to 82 K/ps, with its pressure corrected to DFT's, to 45% of their starting temperature, and then to 300 K in a few ps. VASP, in r²SCAN+rVV10 without spin, then relaxed each glass's atoms and volume at 0 K. Springs kept the hot anions from pairing. So fast a quench leaves more disorder than a real glass has, and the composition may really crystallise or unmix.", "cell": "Number 5 of 6. One cell's values scatter about the glass's.", "atoms_in_the_cell": {"Ga": 10, "O": 67, "Sn": 20, "W": 4}, "structure": {"method": "A learned potential's quench, last relaxed in r²SCAN+rVV10 by our DFT code.", "cubic_cell_side_angstrom": 10.807, "positions_angstrom": {"Ga": [[5.52, 3.93, 7.2], [0.01, 5.81, 5.6], [2.35, 2.3, 0.62], [2.65, 9.5, 1.65], [10.41, 1.21, 5.74], [1.89, 10.54, 9.46], [6.61, 3.51, 1.76], [4.32, 1.82, 8.81], [10.44, 4.76, 10.79], [5.08, 1.1, 1.65]], "O": [[9.17, 2.14, 10.77], [8.7, 2.98, 8.52], [6.3, 9.25, 8.05], [7.92, 2.38, 2.89], [10.1, 4.17, 1.73], [0.98, 2.17, 1.9], [7.03, 10.47, 5.55], [9.76, 4.4, 4.83], [5.86, 7.47, 1.45], [2.24, 9.17, 10.64], [9.82, 10.33, 6.23], [5.75, 2.65, 4.73], [6.37, 3.24, 8.95], [3.61, 0.11, 8.9], [4.14, 4.28, 5.89], [7.2, 7.3, 9.73], [2.5, 5.41, 8.98], [0.47, 6.14, 3.51], [10.03, 8.76, 3.25], [3.2, 0.86, 1.62], [1.31, 1.32, 10.22], [8.53, 6.67, 4.54], [2.73, 7.84, 4.75], [10.5, 1.62, 3.95], [9.1, 8.69, 8.02], [0.38, 10.69, 8.45], [8.86, 5.46, 10.14], [4.95, 2.95, 2.36], [7.53, 9.38, 1.47], [0.29, 7.36, 8.71], [5.04, 7.29, 6.33], [1.54, 5.02, 6.14], [8.5, 1.9, 5.81], [3.14, 2.29, 4.34], [6.35, 8.25, 4.02], [2.52, 4.14, 0.84], [6.65, 2.02, 0.57], [2.18, 8.86, 7.66], [10.2, 8.88, 0.15], [4.13, 9.14, 2.7], [5.21, 10.2, 0.67], [5.66, 5.35, 3.98], [3.39, 6.53, 0.41], [0.14, 7.71, 5.72], [8.87, 7.1, 1.66], [5.06, 5.27, 8.5], [10.74, 2.55, 7.1], [1.49, 0.66, 5.56], [0.72, 6.17, 0.39], [2.59, 2.46, 7.8], [6.04, 0.81, 9.23], [3.96, 2.74, 10.3], [4.26, 8.03, 9.15], [3.11, 4.87, 3.35], [9.64, 0.15, 1.78], [8.48, 0.56, 8.8], [5.88, 4.81, 0.4], [9.85, 5.38, 7.32], [0.38, 3.67, 9.49], [5.0, 2.11, 7.13], [7.6, 4.96, 2.19], [7.47, 6.87, 7.15], [1.91, 7.79, 2.14], [4.17, 10.51, 5.93], [7.0, 4.52, 6.29], [6.05, 0.19, 2.99], [1.56, 10.09, 3.05]], "Sn": [[8.85, 3.73, 6.57], [9.75, 2.13, 2.06], [4.05, 4.8, 10.33], [7.31, 6.27, 0.64], [1.43, 4.12, 7.81], [2.04, 5.81, 1.92], [5.15, 9.79, 9.59], [3.27, 1.44, 6.16], [0.18, 8.98, 7.32], [1.97, 7.22, 9.86], [10.41, 1.76, 9.08], [1.65, 1.19, 3.5], [1.01, 8.2, 3.9], [9.01, 6.77, 8.59], [6.74, 6.52, 5.26], [7.97, 10.16, 7.22], [3.58, 8.69, 6.23], [5.8, 7.14, 8.24], [9.32, 5.59, 3.08], [7.11, 1.27, 4.41]], "W": [[9.34, 9.17, 1.62], [7.42, 2.0, 9.65], [4.49, 3.96, 4.14], [5.89, 8.97, 2.47]]}}, "density": {"method": "The volume that VASP's r²SCAN+rVV10 gave after the learned potential's quench.", "known_error": "It was 4% from the measured density (root mean square) in 45 oxide glasses and dense films.", "g_per_cm3": 6.42}, "thermal_conductivity": {"method": "Calculated by the harmonic theory of Allen and Feldman, in r²SCAN+rVV10 without spin, by our plane-wave PAW DFT code. That relaxed the cell's atoms again at its volume, to 0.003 eV/Å, and found its force constants by perturbation theory, at 500 eV and Γ. They were interpolated to 4×4×4 wavevectors, with the long-ranged forces of the Born charges. A mode's diffusivity sums its couplings to the others by the heat flux, and we gave that sum's delta function a Gaussian's standard deviation of 1.1 meV, which is four spacings of the lower half of the modes. The modes have Bose–Einstein statistics, and the structure is frozen at every temperature. Anharmonicity, the long free paths of sound waves, any electrons' heat and a film's interfaces are left out.", "known_error": "It usually reads low, and it failed its check on films. For about 55 bulk oxide glasses at room temperature, it gave a median 0.8 of the measured value, and 0.65 to 1.1 for eight in ten. About a quarter of those were measured as diffusivities, which we multiplied by our own heat capacities. For 19 oxide and nitride films the median was 0.8 too, but that range was 0.5 to 1.6, and it predicted the changes between one laboratory's films no better than assuming none. In–Zn and In–Ga–Zn oxides read 0.45 to 0.75, and no oxide of Hf or Zr could be checked. Other temperatures are nearly unchecked, and the cold values can be much lower still, as Si₃N₄'s was at 100 K.", "at_300_k_w_per_m_k": 0.789, "along_x_y_and_z_at_300_k_w_per_m_k": [0.794, 0.793, 0.782], "by_temperature_w_per_m_k": {"100 K": 0.424, "150 K": 0.569, "200 K": 0.669, "250 K": 0.739, "300 K": 0.789, "400 K": 0.852, "500 K": 0.887, "600 K": 0.908}}, "dielectric_response": {"method": "Perturbation theory in r²SCAN+rVV10 by our DFT code, on a shifted 2×2×2 mesh, with the ions' part from the harmonic modes at Γ. One soft mode can dominate that part in a cell.", "known_error": "These weren't themselves checked against measurements. In 356 oxide cells both constants were a median 2% above those of a method in VASP, whose static constant erred by about 25% against measured oxides. That one was 1.6 to 1.8 times too high for five of nine films with much La or Zr, and only 0.4 to 0.6 of the four highest measured constants, those of Nb₂O₅, SrTa₂O₆, LaLuO₃ and a bismuth borate.", "electronic_dielectric_constant": 4.22, "static_dielectric_constant": 14.8, "mean_born_charges_e": {"Ga": 3.18, "O": -2.09, "Sn": 4.24, "W": 5.93}}, "run_times": ["r²SCAN+rVV10 relaxation, perturbation theory with a field and Allen–Feldman sums in our DFT code (101 atoms): 644 s on 16 vCPUs (AMD EPYC)."]}